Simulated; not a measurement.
{"formula": "KSr2IO6", "space_group": "P2_1/c", "property": "electric field gradients and quadrupole couplings", "method": {"name": "r²SCAN", "program": "dft", "known_error": "In our tests on 74 crystals, 83 quadrupole couplings of various elements lay typically 10% from the measured ones, and within 25% four times in five, though small ones can be far off."}, "notes": ["The gradients are for atoms at rest. Vzz is the tensor's principal value of largest size. A coupling is the size of eQVzz/h, for the isotope's tabulated quadrupole moment Q (Stone, IAEA, INDC(NDS)-0833, 2021). A site's number counts its element's sites in the structure's order.", "Spin–orbit coupling is left out, which can move the gradients at and beside I. In our tests it moved some heavy elements' by next to nothing, and Bi's in Bi₂Se₃ by over half.", "The remaining notes are on the crystal's structure and ground state.", "The gap in r²SCAN is typically 20 to 30% too narrow, by our tests."], "caution": "Some of these results are doubtful; see the notes after them.", "structure": {"cell": {"a": 5.86, "b": 6.222, "c": 10.137, "beta": 124.03}, "sites": [["K", "2a", 0, 0, 0], ["Sr", "4e", 0.2243, 0.0523, 0.7418], ["I", "2d", 0.5, 0, 0.5], ["O", "4e", 0.1979, 0.1632, 0.4615], ["O", "4e", 0.2688, 0.7454, 0.9171], ["O", "4e", 0.4103, 0.0709, 0.2954]], "relaxed_in": "r²SCAN", "starting_structure": "a guess, made by putting other elements into another crystal's structure, and relaxing or resizing it with learned potentials"}, "values": {"sites": {"K": {"Vzz_1e21_V_per_m2": -1.98, "asymmetry": 0.39, "isotope": "39K", "quadrupole_coupling_size_MHz": 2.89, "highest_NQR_line_MHz": 1.48}, "Sr": {"Vzz_1e21_V_per_m2": -5.75, "asymmetry": 0.96, "isotope": "87Sr", "quadrupole_coupling_size_MHz": 42.4, "highest_NQR_line_MHz": 6.51}, "I": {"Vzz_1e21_V_per_m2": 1.05, "asymmetry": 0.59, "Vzz_axis": "towards a neighbouring O", "isotope": "127I", "quadrupole_coupling_size_MHz": 17.5, "highest_NQR_line_MHz": 4.96}, "O1": {"Vzz_1e21_V_per_m2": 13.5, "asymmetry": 0.14, "isotope": "17O", "quadrupole_coupling_size_MHz": 8.35, "highest_NQR_line_MHz": 2.5}, "O2": {"Vzz_1e21_V_per_m2": 13.9, "asymmetry": 0.15, "isotope": "17O", "quadrupole_coupling_size_MHz": 8.62, "highest_NQR_line_MHz": 2.57}, "O3": {"Vzz_1e21_V_per_m2": 13.9, "asymmetry": 0.06, "isotope": "17O", "quadrupole_coupling_size_MHz": 8.62, "highest_NQR_line_MHz": 2.58}}}, "ground_state": {"method": "r²SCAN", "program": "dft", "energy_above_hull_meV_per_atom": 0, "magnetic_order": "none"}, "notes_on_the_results": {"notes": ["By Löwdin's projections, I's p orbital along the axis of Vzz holds 0.83 electrons, and the two across it 0.82 each on average. These counts move charge from anions to cations, so they compare only between sites with like neighbours, and to about 0.03 electron. In our tests an imbalance of under 0.2 electron followed the gradient poorly.", "Where the asymmetry is near 1, Vzz's sign and axis say little.", "The remaining notes are on the crystal's structure and ground state.", "Learned potentials relaxed some other structures of this formula and put them higher, and DFT didn't calculate them, so one may still be lower."]}, "run_times": {"this_property": ["r²SCAN single point with electric field gradients (20 atoms, 126 k-points): 7 s on 16 vCPUs (AMD EPYC).", "r²SCAN single point (20 atoms, 126 k-points): 9 s on 16 vCPUs (Intel Xeon).", "Together these used 4.3 vCPU-minutes."]}}